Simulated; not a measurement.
{"material": "amorphous C₅₈H₂₈Si₁₄ at 1.901 g/cm³", "nominal_atomic_percent": {"C": 58.0, "H": 28.0, "Si": 14.0}, "how_its_cells_were_made": "Learned potentials (NEPs) cooled 6 melts of about 122 atoms (starting temperature 3900 to 4000 K) at 8.5 to 35 K/ps, at the stated density. Of several coolings of each, the amorphous one of lowest energy was annealed by the learned potential PET-MAD. The amorphous ones were 6 from NEP89. VASP, in r²SCAN+rVV10 without spin, then relaxed each glass's atoms at 0 K. Springs hindered gas molecules from forming while it was hot. The density is an input. So fast a quench leaves far more dangling bonds than a real film has, and the composition may really crystallise or unmix.", "remarks": ["Some of these results are doubtful; see the notes after them."], "cell": "Number 4 of 6. One cell's values scatter about the glass's.", "atoms_in_the_cell": {"C": 70, "H": 34, "Si": 17}, "structure": {"method": "A learned potential's quench, last relaxed in r²SCAN+rVV10 by our DFT code.", "cubic_cell_side_angstrom": 10.571, "positions_angstrom": {"C": [[0.0, 0.01, 7.69], [7.55, 7.33, 2.03], [7.09, 8.6, 2.26], [9.57, 5.63, 10.2], [4.34, 2.32, 9.06], [6.07, 9.8, 5.78], [8.93, 1.75, 7.23], [8.08, 2.45, 6.32], [3.95, 6.26, 1.38], [6.26, 0.42, 0.98], [2.7, 6.43, 0.68], [5.26, 6.46, 0.95], [4.98, 0.32, 5.24], [10.55, 6.51, 5.5], [9.8, 0.71, 6.76], [9.17, 2.21, 8.61], [2.35, 9.72, 8.09], [3.35, 1.89, 1.17], [1.59, 10.02, 4.16], [10.16, 0.03, 9.06], [10.19, 8.0, 5.3], [1.59, 6.45, 1.52], [8.3, 4.42, 7.91], [0.64, 3.86, 9.97], [1.31, 4.23, 8.78], [3.58, 6.01, 2.82], [5.06, 2.62, 7.81], [8.71, 6.39, 9.34], [3.41, 4.45, 7.47], [5.76, 2.7, 2.98], [7.98, 9.62, 2.93], [1.42, 9.55, 10.34], [2.74, 10.08, 3.15], [3.73, 4.21, 4.6], [4.14, 4.72, 3.43], [5.19, 9.79, 9.53], [7.43, 1.82, 5.09], [9.55, 1.16, 9.61], [2.72, 9.53, 1.78], [3.85, 9.57, 10.16], [6.2, 10.02, 7.25], [7.94, 3.88, 6.55], [9.95, 8.29, 10.16], [7.73, 4.78, 5.53], [6.46, 5.19, 2.68], [1.51, 9.44, 1.12], [4.45, 3.33, 5.5], [0.04, 9.45, 9.86], [6.45, 6.28, 1.85], [0.17, 10.12, 3.61], [1.22, 9.88, 7.3], [1.36, 3.27, 0.43], [9.07, 7.05, 2.33], [9.25, 1.34, 0.49], [2.64, 2.77, 0.21], [8.84, 7.79, 9.4], [4.3, 3.44, 6.83], [5.43, 9.38, 8.15], [5.32, 4.19, 2.68], [2.56, 9.7, 9.51], [9.02, 3.6, 8.86], [5.52, 6.69, 10.07], [9.78, 4.3, 9.89], [2.06, 6.25, 2.88], [6.22, 10.42, 10.18], [2.62, 3.91, 8.59], [8.09, 5.75, 8.23], [3.25, 3.02, 9.5], [3.9, 9.4, 0.99], [9.31, 5.58, 2.83]], "H": [[6.04, 7.01, 4.91], [0.6, 9.4, 1.69], [7.15, 10.48, 9.61], [7.51, 6.38, 7.57], [2.63, 6.63, 10.18], [6.78, 0.31, 7.56], [9.32, 4.92, 1.94], [6.32, 7.42, 9.92], [3.26, 0.89, 0.72], [7.76, 5.83, 5.84], [5.86, 5.75, 9.61], [2.88, 7.01, 7.41], [4.7, 1.47, 9.61], [4.06, 5.25, 7.87], [4.18, 0.42, 5.98], [9.77, 5.79, 5.24], [8.3, 8.43, 8.7], [1.77, 0.38, 4.74], [5.98, 3.17, 8.1], [9.11, 2.41, 0.7], [3.23, 9.44, 7.52], [10.28, 5.43, 3.27], [5.43, 1.69, 7.37], [5.79, 2.98, 0.33], [0.89, 3.15, 1.39], [4.95, 4.22, 1.64], [0.78, 4.8, 8.03], [0.21, 6.33, 6.56], [4.86, 8.52, 7.8], [9.47, 8.31, 6.08], [2.75, 4.93, 6.76], [4.09, 6.8, 3.4], [4.63, 7.03, 9.55], [2.77, 4.56, 4.98]], "Si": [[7.92, 4.68, 3.69], [0.06, 1.26, 2.73], [8.01, 0.65, 1.73], [5.53, 9.56, 1.9], [5.28, 2.0, 1.34], [7.57, 10.46, 4.71], [7.67, 2.45, 3.26], [3.06, 7.45, 6.0], [5.55, 2.06, 4.73], [9.57, 8.62, 3.53], [1.61, 6.3, 4.59], [5.15, 8.17, 5.2], [1.3, 8.95, 5.67], [10.36, 6.88, 0.84], [9.74, 0.52, 4.89], [2.54, 1.51, 2.87], [4.41, 9.84, 3.83]]}}, "density": {"method": "It's an input.", "g_per_cm3": 1.9}, "pressure": {"method": "The static pressure at that density, in r²SCAN+rVV10 by our DFT code.", "known_error": "It was within 1.5 GPa of VASP's in 19 films. It depends on the quench, and isn't a prediction of a deposited film's stress.", "gpa": -0.6}, "thermal_conductivity": {"method": "Calculated by the harmonic theory of Allen and Feldman, in r²SCAN+rVV10 without spin, by our plane-wave PAW DFT code. That relaxed the cell's atoms again at its volume, to 0.003 eV/Å, and found its force constants by perturbation theory, at 500 eV and the k-point (¼, ¼, ¼). They were interpolated to 4×4×4 wavevectors. The long-ranged forces of the Born charges are left out in this cell, where the filled and empty levels at that k-point, which may be a defect's, lie within 0.5 eV, and the levels there are smeared by 0.05 eV. A mode's diffusivity sums its couplings to the others by the heat flux, and we gave that sum's delta function a Gaussian's standard deviation of 2.1 meV, which is four spacings of the lower half of the modes. The modes have Bose–Einstein statistics, and the structure is frozen at every temperature. Anharmonicity, the long free paths of sound waves, any electrons' heat and a film's interfaces are left out.", "known_error": "It failed its check, and can read far too low. For 17 films of silicon nitride, silicon and carbon at room temperature, it gave a median 0.7 of the measured value, and 0.4 to 1.0 for eight in ten. It told them apart no better than one constant does. Hydrogenated silicon came out at a third of the measured value, and a bulk diamond-like carbon at under a tenth. Three carbon films read 0.8 to 1.5 at room temperature, and 0.4 to 0.9 at 100 K.", "cautions": ["Some of these results are doubtful; see the notes after them."], "at_300_k_w_per_m_k": 0.874, "along_x_y_and_z_at_300_k_w_per_m_k": [0.768, 0.61, 1.25], "by_temperature_w_per_m_k": {"100 K": 0.418, "150 K": 0.586, "200 K": 0.712, "250 K": 0.805, "300 K": 0.874, "400 K": 0.967, "500 K": 1.02, "600 K": 1.06}, "notes_on_the_results": {"cautions": ["In this cell, some interpolated modes away from Γ are imaginary, and are left out.", "In this cell, halving or doubling the Gaussian changes the value at 300 K by 21%.", "In this cell, halving or doubling the Gaussian changes the value at 100 K by 47%."]}}, "notes_on_the_results": {"remarks": ["The cells together hold free molecules, which a real film might lose: 1 CH4."]}, "run_times": ["r²SCAN+rVV10 relaxation, perturbation theory and Allen–Feldman sums in our DFT code (121 atoms): 539 s on 16 vCPUs (AMD EPYC)."]}